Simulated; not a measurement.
{"formula": "Ho3CuSnS7", "space_group": "P6_3", "property": "large polarons", "method": {"name": "r²SCAN, by Fröhlich's model and Feynman's solution of it, from the band masses, the Born charges and the vibrations at Γ", "program": "our DFT code", "known_error": "In our tests on six simple semiconductors and halides, the electrons' coupling lay within 20% of the value that follows from measurements in five (listed by Devreese, arXiv:cond-mat/0004497) and was half of it in CuCl (whose measured phonon we took from memory), and holes, edges of d or f bands and compounds of Pb, Bi or Po weren't tested; none of those tests used our PAW files with 4f in the core."}, "notes": ["Spin–orbit coupling is left out. Where an edge is made of the levels of Sn, other than s levels, it can change that carrier's mass severalfold, and the other values change with the mass.", "With 4f held in the core, the band edges are those of the other electrons, and the real crystal may have a 4f level between them.", "Masses are in electron masses, at the polar phonons' energy from each band edge, and α is the Fröhlich coupling. The model leaves out short-range forces, which can trap a carrier whatever its α.", "Here k is in the reciprocal vectors of the cell that is given.", "The remaining notes are on the crystal's structure and ground state.", "Ho is calculated as trivalent, with its 4f electrons held in the core, so their moment and levels are left out. Its PAW file is pslibrary's, regenerated with an added f projector that was set by agreement with VASP.", "r²SCAN puts Cu's and Ag's filled d levels too high, so such a compound's gap is typically 0.6 to 1.1 eV too narrow, and can close.", "The ground state's values with spin–orbit coupling are our DFT code's without it, plus the changes that VASP finds in r²SCAN, since our DFT code can't add it with our PAW files that hold 4f electrons in the core."], "structure": {"cell": {"a": 9.67, "c": 6.24}, "sites": [["Ho", "6c", 0.1542, 0.3603, 0], ["Cu", "2a", 0, 0, 0.1189], ["Sn", "2b", "1/3", "2/3", 0.4354], ["S", "2b", "1/3", "2/3", 0.8172], ["S", "6c", 0.082, 0.5599, 0.2533], ["S", "6c", 0.1178, 0.2621, 0.5842]], "relaxed_in": "r²SCAN", "starting_structure": "a calculated one from the Materials Project"}, "values": {"electron_frohlich_coupling": 1.36, "electron_polaron_binding_meV": 44, "electron_polaron_mass_m_e": 0.87, "hole_frohlich_coupling": 1.6, "hole_polaron_binding_meV": 52, "hole_polaron_mass_m_e": 1.3, "mean_longitudinal_polar_phonon_meV": 32}, "ground_state": {"method": "r²SCAN", "program": "our DFT code", "energy_above_hull_meV_per_atom": 21, "magnetic_order_without_4f_moments": "none"}, "notes_on_the_results": {"notes": ["ε∞ is 7.14 and ε₀ is 15.5, and 1/ε∞ − 1/ε₀, as a mean over directions, is 0.0753. The longitudinal polar modes that screen most lie between 15 and 46 meV. One mean stands for them only roughly.", "Electrons, at a point near k = (0, 0, 0.36): the conductivity mass is 0.65, and α uses ⟨√m⟩² = 0.74. Summed over the polar modes, α is 1.36, and with a mean phonon of 32 meV the length √(ħ/2mω) is 12.8 Å. The polaron is bound by 44.1 meV, and its mass is 0.87. With the band's anisotropy, the coupling is taken to add to the polaron's mass as α = 1.58 would in a round band. By direction and band, the masses run from about 0.33 to 1.2 or more, so one mass stands for them only roughly.", "Holes, at a point near k = (0, 0, 0.33): the conductivity mass is 0.96, and α uses ⟨√m⟩² = 1.0. Summed over the polar modes, α is 1.60, and with a mean phonon of 32 meV the length √(ħ/2mω) is 10.9 Å. The polaron is bound by 51.7 meV, and its mass is 1.3."]}, "run_times": {"this_property": ["Our DFT code, r²SCAN DFPT Γ-point phonons, permittivity and Born charges with their ground state (24 atoms, 45 k-points, 288-point k-mesh for the field's response in a reduced basis): 37 min on 16 vCPUs (Intel Xeon).", "Our DFT code, r²SCAN single point with band energies, 2 runs (24 atoms, 36 k-points): 25 s (bands at 64 k-points) and 46 s (bands at 63 k-points) on 16 vCPUs.", "Our DFT code, r²SCAN single point with band energies (24 atoms, 36 k-points, bands at 1 k-point): 29 s on 4 vCPUs (Intel Xeon).", "Together these used 10 vCPU-hours."]}}